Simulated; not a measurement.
{"material": "amorphous Zr₃₉Hf₃₇La₂₄ oxynitride with 29% N", "family": "amorphous high-κ oxides", "design": {"base": "La", "second": "Hf", "second_percent": 37, "third": "Zr", "third_percent": 39, "fourth": null, "fourth_percent": 0, "nitrogen": 29}, "nominal_atomic_percent": {"Hf": 14.0, "La": 9.08, "N": 18.02, "O": 44.13, "Zr": 14.76}, "method": "One cell of this glass, which learned potentials quenched from the melt and DFT then relaxed. One cell's values scatter about the glass's. Springs kept the hot anions from pairing. So fast a quench leaves more disorder than a real glass has, and the composition may really crystallise or unmix. VASP then calculated the cells in r²SCAN+rVV10 at one k-point, without spin. A cell counts as relaxed if no force is over 0.15 eV/Å. A learned potential proposes how the ions follow a strain or a field, and directions in which it slides are pinned. That can leave one cell's modulus a fifth too high. The moduli are Voigt's averages, an upper bound. Neighbours are counted within 1.32 times the cation's usual distance to its three nearest anions, and their means are over the cations. The mean bond length averages each kind of bond's median. The formation energy is from the elements' crystals and molecules, whose runs had their own cutoff and k-meshes, with no correction. The electrons' responses are plain r²SCAN's. The spectrum is of independent electrons on a finer mesh, with the empty bands raised by HSE06's shift. Tauc's line is fitted where α is 30,000 to 200,000 per cm, and no gap is given where it ends well below the cells' lowest transitions. The index is at 633 nm, from ε∞ in a finite field, with that spectrum's dispersion.", "check_against_measurements": {"summary": "Against measurements on dense films and bulk glasses of oxides and oxynitrides, this method's mean error, and its root-mean-square error in a change, were: density 1% low and 5% (45 cases); Young's modulus 18% low and 21% (29 cases); index 1% high and 3% (34 cases); dielectric constant κ 3% low and 37% (76 cases); Tauc gap 13% low and 23% (31 cases, and 1 with no value). Over amorphous materials of all sorts, they were 1% high and 2% for 50 bond lengths, and 1% high and 13% for 53 coordination numbers. No formation energy or thermal conductivity was compared.", "properties": {"density": {"bar": "met", "least_change_taken_as_resolved": "12%"}, "Young's modulus": {"bar": "missed, with an error in a change of 21% (23% among films), against a bar of 11% and 64% for predicting no change", "least_change_taken_as_resolved": "26%"}, "refractive index": {"bar": "missed, with an error in a change of 4.1% among films, against a bar of 3.5% and 19% for predicting no change", "least_change_taken_as_resolved": "7%"}, "dielectric constant κ": {"bar": "missed, with an error in a change of 37% (45% among films), against a bar of 15% and 90% for predicting no change", "least_change_taken_as_resolved": "57%"}, "Tauc gap": {"bar": "missed, with an error in a change of 23%, against a bar of 9% and 39% for predicting no change", "least_change_taken_as_resolved": "26%"}, "mean bond length": {"bar": "missed, with an error in a change of 2.7% among films, against a bar of 2% and 22% for predicting no change", "least_change_taken_as_resolved": "4%"}, "mean coordination number": {"bar": "missed, with an error in a change of 13% (15% among films), against a bar of 10% and 69% for predicting no change", "least_change_taken_as_resolved": "17%"}}}, "known_limit": "In the comparison with measurements, five of nine films with much La or Zr had a calculated κ of 1.6 to 1.8 times the measured one, though two of LaLuO₃ had a third too little. So a rise in κ that comes from adding either may not be real.", "atoms_in_the_cell": {"Hf": 14, "La": 8, "N": 18, "O": 43, "Zr": 15}, "density_g_per_cm3": 7.419, "youngs_modulus_gpa": 126.53, "mean_coordination": 6.405, "mean_bond_length_angstrom": 2.243, "formation_energy_ev_per_atom": -3.088, "static_dielectric_constant": 28.782, "refractive_index": 2.377, "tauc_gap_ev": 3.325, "bulk_modulus_gpa": 107.571, "shear_modulus_gpa": 48.518, "electronic_dielectric_constant": 5.34, "hse06_gap_between_levels_at_gamma_ev": 3.455, "failures": [], "structure_from_the_learned_potential": {"cubic_cell_side_angstrom": 11.005, "positions_angstrom": {"Hf": [[6.326, 7.578, 3.239], [1.1, 1.464, 4.354], [4.279, 4.374, 5.472], [7.471, 8.096, 9.369], [8.569, 9.869, 0.859], [0.974, 6.304, 1.574], [6.523, 2.566, 7.385], [0.693, 10.917, 9.188], [3.114, 1.568, 0.274], [10.245, 2.272, 6.925], [8.612, 0.45, 8.886], [10.197, 3.923, 3.55], [7.831, 9.889, 5.954], [5.781, 5.531, 8.41]], "La": [[5.119, 0.758, 4.336], [8.475, 5.568, 0.842], [10.631, 2.086, 0.667], [6.433, 2.408, 0.205], [9.728, 7.94, 3.616], [1.665, 9.752, 2.024], [5.004, 10.622, 8.829], [2.776, 7.652, 8.665]], "N": [[10.485, 4.223, 7.531], [5.359, 3.65, 8.847], [2.565, 5.131, 4.613], [10.451, 1.476, 8.88], [7.688, 6.145, 3.142], [3.116, 8.706, 6.293], [0.357, 3.292, 5.154], [8.357, 1.405, 7.011], [0.839, 0.896, 6.452], [0.564, 8.823, 8.295], [9.911, 10.098, 10.14], [8.369, 0.886, 0.931], [2.901, 3.665, 7.127], [10.412, 1.782, 3.147], [7.311, 7.972, 5.351], [3.828, 3.448, 0.53], [5.225, 7.414, 1.483], [1.253, 7.661, 3.138]], "O": [[1.422, 0.337, 0.003], [4.508, 6.083, 6.832], [6.797, 6.252, 10.015], [10.736, 6.066, 10.839], [6.288, 4.546, 1.3], [9.233, 7.198, 8.622], [2.491, 10.665, 8.03], [1.656, 5.499, 8.696], [3.13, 1.816, 9.245], [7.742, 0.015, 4.338], [4.061, 5.885, 9.718], [3.912, 9.121, 10.346], [2.906, 5.712, 1.579], [1.191, 6.879, 6.326], [5.843, 2.899, 5.496], [0.789, 4.126, 2.103], [8.704, 7.877, 0.096], [1.311, 3.349, 10.316], [5.894, 5.443, 4.741], [1.327, 10.397, 4.291], [4.841, 0.604, 0.157], [4.89, 1.261, 7.147], [1.236, 8.035, 0.308], [6.807, 1.277, 9.176], [9.769, 6.336, 5.448], [4.521, 7.68, 4.263], [7.993, 9.683, 8.008], [10.089, 9.173, 5.861], [9.328, 3.723, 10.544], [2.261, 1.761, 2.263], [4.552, 3.734, 3.441], [8.579, 3.446, 2.235], [10.112, 9.63, 2.089], [3.093, 1.734, 5.002], [5.738, 7.978, 8.237], [6.78, 9.635, 10.493], [6.444, 2.01, 2.801], [7.101, 9.217, 2.25], [5.827, 10.089, 6.164], [8.395, 3.942, 4.694], [4.053, 10.201, 2.436], [10.229, 5.913, 2.568], [7.214, 4.774, 7.194]], "Zr": [[2.877, 1.608, 7.092], [7.826, 5.768, 5.481], [5.117, 9.4, 0.948], [10.369, 7.533, 6.994], [4.745, 5.689, 0.621], [10.595, 8.121, 10.11], [6.681, 4.061, 3.328], [2.53, 7.168, 4.633], [1.232, 4.742, 6.429], [10.89, 4.481, 9.475], [8.411, 1.323, 2.924], [1.332, 9.851, 6.29], [3.142, 3.961, 9.287], [2.822, 3.792, 2.44], [5.117, 8.138, 6.175]]}}, "structure_relaxed_by_dft": {"cubic_cell_side_angstrom": 10.983, "positions_angstrom": {"Hf": [[6.43, 7.736, 3.264], [1.199, 1.441, 4.32], [4.139, 4.345, 5.53], [7.473, 7.938, 9.387], [8.552, 9.787, 0.892], [1.027, 6.167, 1.504], [6.576, 2.561, 7.415], [0.866, 10.908, 9.201], [3.269, 1.16, 0.548], [10.219, 2.014, 6.9], [8.645, 0.26, 9.077], [10.183, 3.814, 3.498], [7.947, 10.08, 6.034], [5.704, 5.433, 8.442]], "La": [[5.229, 0.9, 4.528], [8.431, 5.586, 0.985], [10.614, 2.3, 0.469], [6.52, 2.44, 0.148], [10.014, 7.802, 3.858], [1.274, 9.815, 1.946], [5.087, 10.577, 8.648], [2.81, 7.644, 8.699]], "N": [[10.38, 3.911, 7.469], [5.32, 3.52, 8.872], [2.512, 5.314, 4.779], [10.424, 1.303, 8.895], [7.692, 6.161, 3.234], [3.231, 8.555, 6.367], [0.369, 3.236, 5.08], [8.342, 1.075, 6.993], [0.929, 0.851, 6.439], [0.553, 8.962, 8.276], [10.122, 10.006, 10.391], [8.42, 0.871, 0.699], [2.674, 3.768, 7.301], [10.467, 1.678, 3.055], [7.333, 7.929, 5.347], [3.772, 3.167, 0.567], [5.307, 7.477, 1.491], [1.3, 7.652, 2.883]], "O": [[1.397, 0.445, 0.111], [4.521, 5.988, 6.883], [6.657, 6.154, 10.127], [10.613, 6.105, 0.005], [6.199, 4.541, 1.407], [9.225, 6.939, 8.716], [2.626, 10.604, 7.966], [0.756, 6.241, 8.04], [2.9, 1.669, 9.381], [7.649, 0.125, 4.361], [3.893, 5.738, 9.715], [4.058, 9.031, 10.135], [3.002, 5.629, 1.565], [0.867, 7.734, 5.618], [5.965, 2.862, 5.473], [0.856, 4.017, 2.0], [8.675, 7.851, 0.145], [1.113, 3.932, 10.027], [5.848, 5.351, 4.833], [1.57, 10.348, 4.276], [5.085, 0.548, 10.972], [4.863, 1.351, 7.114], [1.403, 7.92, 0.102], [6.909, 1.295, 9.102], [9.818, 6.174, 5.758], [4.616, 7.817, 4.195], [8.235, 9.44, 8.092], [9.874, 9.313, 5.856], [9.095, 3.832, 10.359], [2.354, 1.671, 2.455], [4.505, 3.684, 3.534], [8.609, 3.349, 2.143], [9.769, 9.705, 2.447], [3.123, 2.013, 5.111], [5.811, 7.809, 8.221], [6.878, 9.603, 10.376], [6.483, 1.975, 2.768], [6.888, 9.472, 2.193], [5.884, 10.021, 6.315], [8.41, 3.925, 4.647], [3.63, 10.39, 1.782], [10.306, 5.771, 2.677], [7.177, 4.696, 7.246]], "Zr": [[2.805, 1.691, 7.143], [7.82, 5.775, 5.483], [5.126, 9.434, 0.816], [10.31, 7.699, 7.087], [4.831, 5.8, 0.623], [10.643, 8.062, 10.1], [6.635, 3.991, 3.407], [2.577, 7.321, 4.482], [0.995, 4.757, 6.382], [10.461, 4.83, 9.217], [8.461, 1.189, 2.787], [1.487, 9.738, 6.28], [3.124, 3.718, 9.513], [2.888, 3.677, 2.368], [5.244, 8.02, 6.179]]}}, "run_times": ["melt and quench on the learned potential PET-MAD-S 1.6 (with VASP's single points, to correct its pressure), 6 runs (95 to 103 atoms): 7,395 to 11,347 s each on 4 vCPUs (AMD EPYC).", "r²SCAN+rVV10 relaxation in VASP, 6 runs (95 to 103 atoms): 653 to 7,182 s each on 16 vCPUs (AMD EPYC, Intel Xeon).", "r²SCAN response to a field in VASP, 4 runs (95 to 103 atoms): 2,577 to 4,084 s each on 16 vCPUs (AMD EPYC, Intel Xeon).", "r²SCAN+rVV10 force constants in VASP, 4 runs (95 to 103 atoms): 676 to 1,182 s each on 16 vCPUs (AMD EPYC, Intel Xeon).", "r²SCAN+rVV10 elastic constants in VASP, 6 runs (95 to 103 atoms): 1,308 to 3,447 s each on 16 vCPUs (AMD EPYC, Intel Xeon).", "HSE06 levels in VASP, 4 runs (95 to 103 atoms): 206 to 452 s each on 16 vCPUs (AMD EPYC, Intel Xeon).", "r²SCAN optical spectrum in VASP, 4 runs (95 to 103 atoms): 954 to 1,739 s each on 16 vCPUs (AMD EPYC)."]}